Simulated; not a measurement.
{"formula": "Ag2ZnSnS4", "space_group": "I-4", "property": "point defect", "of": {"defect": "Al on Zn's site"}, "method": {"name": "r²SCAN supercell at one k-point, searched from several starting structures in PBEsol, corrected for its size, and set against HSE06's band edges", "program": "VASP 6.6.1, with our DFT code for the band edges and the permittivity, and pydefect 0.10.1 for the correction"}, "notes": ["Charges from +1 to −1 were calculated, in a supercell of 48 atoms whose images lie 10.7 Å apart. There, at one mean-value k-point, away from Γ, VASP relaxed eleven defect structures with PBEsol, and then, with r²SCAN, the best at each charge that the defect held. A relaxation stops, often at its first step in the second functional, once it is predicted to gain under 4 meV more in the first or 8 meV in the second, and that gain is counted. One that runs out of steps may have up to 50 meV left. The size correction (after Kumagai and Oba) uses a static permittivity of 9.5 to 9.9 by axis.", "Only the nearest neighbours are listed, so longer bonds may be left out.", "The remaining notes are on the crystal's structure and ground state.", "r²SCAN puts Cu's and Ag's filled d levels too high, so such a compound's gap is typically 0.6 to 1.1 eV too narrow, and can close."], "values": {"host_band_gap_eV": 1.63, "stable_charges": [1, 0], "transition_levels": [{"charges": "+1/0", "above_valence_band_eV": 1.61, "below_conduction_band_eV": 0.03, "kind": "shallow donor"}], "formation_energy_with_fermi_level_at_valence_band_top_eV": {"+1": -0.7, "0": 0.9, "-1": 3.0}, "formation_energy_with_fermi_level_in_mid_gap_eV": 0.11, "growth_for_these_energies": {"favours_the_defect": "most", "chemical_potentials_from_elements_at_0_K_eV": {"Al": -2.66, "Zn": -1.52}, "in_equilibrium_with": ["elemental Ag", "solid SnS₂ from the Materials Project", "solid AgAlS₂ from the Materials Project"]}}, "structure": {"cell": {"a": 5.818, "c": 10.861}, "sites": [["Ag", "2a", 0, 0, 0], ["Ag", "2c", 0, 0.5, 0.25], ["Zn", "2b", 0, 0, 0.5], ["Sn", "2d", 0, 0.5, 0.75], ["S", "8g", 0.2238, 0.2448, 0.6213]], "relaxed_in": "r²SCAN", "starting_structure": "a calculated one from the Alexandria database"}, "ground_state": {"method": "r²SCAN", "program": "our DFT code", "energy_above_hull_meV_per_atom": 0, "magnetic_order": "none"}, "notes_on_the_results": {"notes": ["Aligned by the mean electrostatic potential, HSE06's valence-band top lies 0.48 eV below r²SCAN's, and its conduction-band bottom 0.20 eV above r²SCAN's, whose gap is 0.95 eV with the supercell's settings. These values leave out spin–orbit coupling, which hardly changes the ground state's gap. Unless it is said below, a deep level stays put while those edges move, so its depth changes by that edge's shift.", "The level (+1/0) is shallow: no deeper state of its electron was found by a search that began in PBEsol, and a hydrogen-like model with a calculated band mass of 0.17 free-electron masses binds it by roughly 0.026 eV. No negative state was found to be stable in the gap (though the crossing (+1/−1) lies only 0.22 eV inside the conduction band).", "At a charge of +1, it has 4 S at 2.27 Å, where Zn had 4 S at 2.34 Å.", "At a charge of −1 it or the atoms near it can rearrange, but the best such structure that was found misses being stable by 0.46 eV where it comes nearest: it has 4 S at 2.15 to 2.31 Å, where Zn had 4 S at 2.34 Å, and lies 0.3 Å off the site, and one S atom has moved 0.8 Å off its site.", "At a charge of −1 the extra electrons spread widely from each of the search's usual starting structures that settled in PBEsol, whose conduction band lies too low. So three distorted starting structures were relaxed again at a k-point where that band lies 0.39 eV higher. The lowest structure that kept those electrons localised was relaxed in r²SCAN at the usual k-point, and kept them there too.", "With the Fermi level less than 0.70 eV above the valence-band top its energy is below zero, so it would form until it had pushed the Fermi level back."], "on_the_method": {"known_error": "Twenty donors' levels were 0.15 eV from measured ones on average, but the seven deeper than 0.1 eV were 0.4 off and the worst 1.4; formation energies were 0.5 eV off for Schottky and Frenkel pairs, nearly all in halides, and a like calculation of neutral oxygen vacancies was 0.8 eV off."}}, "run_times": {"this_property": ["Our DFT code, r²SCAN single point (8 atoms, 4×4×4 k-mesh): 9 s on 4 vCPUs (AMD EPYC).", "Our DFT code, HSE06 single point with band energies (8 atoms, 75 k-points, bands at 1 k-point): 49 s on 16 vCPUs (AMD EPYC).", "Our DFT code, r²SCAN single point with band energies (8 atoms, 5×5×5 k-mesh, bands at 4 k-points): 9 s on 4 vCPUs (AMD EPYC).", "Our DFT code, r²SCAN DFPT Γ-point phonons, permittivity and Born charges with their ground state (8 atoms, 128 k-points, 432-point k-mesh for the density and further k-points of its own for the field's response): 92 s on 16 vCPUs (AMD EPYC).", "pydefect, finite-size charge corrections, 15 runs: 2 to 4 s each on 4 vCPUs, summing to 43 s.", "Its runs, timed or not, include those on the perfect crystal, and any on an element, but not those behind its hull of competing phases."]}}